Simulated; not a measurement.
{"fragment": "Ni(CH2CHCH2)2", "formula": "NiC6H10", "covered_by": "N(CH3)2*, 3 in the cell, or 2.6 a nm²", "face": "NiSi₂(111)", "about": "Part of a network of reactions for the thermal atomic layer deposition of NiSi2 on itself. The slab was cut from the crystal at rev-vdW-DF2's lattice (a = 5.437 Å), and is 10.9 Å thick, with its lowest 50% of atoms held and Si outermost. In rev-vdW-DF2 it had the lowest surface energy of 18 endings of 9 low-index faces that aren't polar, each in its smallest cell, at chemical potentials midway between those of the film's equilibria with its two neighbouring solids. In rev-vdW-DF2's tests of this slab with Cl, CO and an adatom, a finer k-mesh than the energies' moved an energy of adsorption by up to 0.02 eV (2.5%), a wider cell (where the site was the same) by 0.009 eV (1.1%), and more held layers by 0.01 eV (1.2%), where the percentages are of those energies' mean size.", "method": "Plane-wave PAW DFT in our DFT code. rev-vdW-DF2 made the structures and vibrations, from starts that learned potentials proposed, and r²SCAN+rVV10, optB88-vdW and RPBE are single points on those structures. optB88-vdW is close kin to rev-vdW-DF2, so their agreement shows little. RPBE has no dispersion, so it binds large fragments too weakly, to the slab and to each other. A star marks what is adsorbed. Energies are electronic, with no zero-point energy unless they say so. PET-MAD ran with D3 dispersion. The slab is Ni36Si72, with its lowest 54 atoms held, in a cell of 1.15 nm² by 27.5 Å, with a dipole correction. Its k-mesh is 2×2 shifted for structures and 3×3 shifted for energies, which are extrapolated from a Gaussian smearing of 0.2 eV. Each energy had a search for lower electronic states. rev-vdW-DF2's also tested for a magnet, and the other methods have spin only where it found one. In a bond or a structure the slab's atoms are marked (s) and the layer's (l), and z is from the slab's highest atom under the layer alone. Atoms count as bonded within 1.22 times the sum of their covalent radii plus 0.1 Å, and hollows of different stacking aren't told apart. Wavenumbers are with the slab held still, so by the reduced mass the stretch of a bond to one of its atoms is too low, by up to about half where that atom is much the lighter. The layer is held still too, so the stretch of a heavy atom's bond to one of its light atoms can be several times too low. The layer's copies are spectators, and whatever the equation names is added to them. Every structure has that same count, which stay whole on the slab but are arranged anew, and its energy is taken against the layer alone, as its own search arranged it, which needn't be the lowest way. What is added can squeeze the spectators into the rest of a small cell, which can cost more than on a wide face at this coverage. Only a metal atom that is added, bare or in a complex, may bond to spectators, and not if one of its ligands is their like. Any other bond to one counts as another species, and so as another step. Whether such a layer would form, or last at a process's temperature, isn't tested here.", "the_layer_alone_in_rev-vdW-DF2": {"copies_by_their_bonds": {"N to 1 Si": 3}}, "known_errors": ["Against 9 binding energies of H, O and small molecules on Ru, Rh and Ir, derived from measurements, the mean absolute error was 0.33 eV (29% of the mean size) in rev-vdW-DF2, 0.49 (43%) in r²SCAN+rVV10, 0.33 (29%) in optB88-vdW and 0.29 (25%) in RPBE. In rev-vdW-DF2, all of them were too strong. RPBE's error is mostly that of NH₃ and two alkanes, which it binds too weakly or not at all. In rev-vdW-DF2, 7 differences between them of over 0.2 eV (0.61 on average) were 25% off, and 100% had the right sign. So rev-vdW-DF2 missed our pass mark (0.2 eV and 25%, with differences under 50% off and 85% right in sign). Trends between faces are barely tested. No measured case had a halogen, a precursor or a large ligand, or was on Mo or a compound.", "In all 26 whole reactions that were checked against tabulated enthalpies (of metal halides, carbonyls and RuO₄), all four methods put the way from the gaseous precursor to the film too far uphill, by a mean 1.6 to 1.9 eV a molecule (47% to 57% of the mean size). Their spread doesn't show this error, and how it's shared among the steps is unknown.", "That check is of clean faces. Among spectators only two values were checked, water's binding among O on Ru and CO's barrier to burning among O on Rh (with 0.44 of a layer, against the measured 0.5), and the mean absolute error was 0.18 eV (20% of the mean size) in rev-vdW-DF2, 0.33 (37%) in r²SCAN+rVV10, 0.18 (21%) in optB88-vdW and 0.27 (30%) in RPBE. These are too few for a pass.", "A lower arrangement may exist. A fragment that is no step's reactant has seldom had such a start.", "Of 161 random states and tops on covered faces, a search twice as long from another seed found one lower by over 0.1 eV for 29 (18%), by 1.12 eV at most, and only a higher one for 25. It found one for 1 of the 2 that had none.", "In 14 random cases with no spin in the narrower cells, VASP's r²SCAN+rVV10 gave the saddles' heights over their two ends within 0.008 eV of this program's on average (1.0% of their mean size), and 0.04 eV at worst."], "search": "The learned potential PET-MAD relaxed 56 starts, and then 32 changes to the lowest. The starts brought the free molecule down onto the layer or into a hole in it, or took its poses from the clean face, so a lower form may lie behind a barrier. Some were set aside, as one of the slab's atoms left its site (1 start); it broke up (1 start); a spectator broke up (1 start). Another learned potential relaxed the lowest again. DFT relaxed 2 of the proposed structures.", "reaction": "Ni(CH2CHCH2)2(g) → Ni(CH2CHCH2)2*", "its_energy_eV": {"covered": {"rev-vdW-DF2": -2.12, "r²SCAN+rVV10": -2.36, "optB88-vdW": -2.27, "RPBE": 0.15, "range": "2.51 eV, 146% of their mean size (0.24 eV without RPBE)", "signs": "differ, but only by RPBE's"}, "clean": {"rev-vdW-DF2": -2.9, "r²SCAN+rVV10": -3.17, "optB88-vdW": -2.99, "RPBE": -1.52}}, "rise_from_the_clean_face_eV": {"rev-vdW-DF2": 0.77, "r²SCAN+rVV10": 0.82, "optB88-vdW": 0.72, "RPBE": 1.67, "range": "0.95 eV, 95% of their mean size (0.10 eV without RPBE)", "signs": "agree"}, "entrance": "PET-MAD pressed the molecule through the layer onto the slab and lifted it off in several ways, and DFT relaxed only the highest point of the lowest one or two, with the height of its centre held and springs that keep its bonds from stretching far, which can raise it. A point whose layer then moved by over 0.8 Å is passed over, so the easiest way in may be lower. It lay 5.4 Å from the slab, and at -0.18 eV against the free molecule in rev-vdW-DF2. So no clear barrier over the gas was seen, but the potential may hide one further in. The layer moved by up to 0.3 Å in that relaxation, so a point further in may lie higher.", "in_rev-vdW-DF2": {"bonded": "Ni to 1 Ni and 2 Si; C to 1 Si (×2)", "bonded_on_the_clean_face": "Ni to 1 Ni and 2 Si; C to 1 Si (×2)", "bonds_to_the_slab_Å": {"Ni1–Si(s)": [2.36, 2.36], "Ni1–Ni(s)": [2.54], "C7–Si(s)": [1.93], "C10–Si(s)": [1.93]}, "own_bonds_Å": {"Ni1–C2": 2.16, "Ni1–C5": 2.22, "C2–C5": 1.38, "C5–C7": 1.49, "Ni1–C13": 2.17, "C10–C13": 1.49, "Ni1–C15": 2.05, "C13–C15": 1.4}, "bader_charge_e": -1.23, "bader_charges_e": {"Ni1": 0.17, "C2": -0.14, "C5": -0.08, "C7": -0.6, "C10": -0.59, "C13": -0.08, "C15": -0.12}, "work_function_eV": {"the_layer_alone": 3.94, "with_it": 3.74}, "to_the_nearest_spectators_Å": ["H4–N(l) 2.31", "H9–N(l) 2.39", "H16–H(l) 2.52"], "structure_Å": "Ni1 0.00 0.00 1.44; C2 -0.46 -1.80 2.53; H3 0.30 -1.73 3.31; H4 -0.44 -2.72 1.93; C5 -1.60 -1.03 2.57; H6 -1.69 -0.27 3.35; C7 -2.85 -1.34 1.81; H8 -3.33 -2.27 2.17; H9 -3.59 -0.54 1.93; C10 2.54 1.94 1.76; H11 1.95 2.87 1.84; H12 3.48 2.10 2.31; C13 1.80 0.80 2.36; H14 2.38 -0.12 2.49; C15 0.64 0.97 3.13; H16 0.21 1.97 3.22; H17 0.40 0.28 3.94; Ni(s) -0.79 -0.45 -0.94; Si(s) 1.12 -1.47 -0.03; Si(s) -0.71 1.72 -0.02; Si(s) -2.70 -1.54 -0.10; Si(s) 3.00 1.79 -0.11; N(l) -0.99 -4.96 1.80; N(l) -4.62 1.62 1.78; H(l) -1.01 3.70 1.84"}, "run_times": ["a search for a fragment's layers with the learned potential PET-MAD (189 atoms): 6,676 s on 16 vCPUs (AMD EPYC).", "anneals by molecular dynamics, and relaxations with a learned potential, and not DFT (135 atoms): 94 s on one shared H100.", "relaxations with a learned potential, and not DFT, 2 runs (135 to 152 atoms): 1 s each on one shared H100.", "rev-vdW-DF2 relaxation of a slab in our DFT code, 7 runs (135 to 152 atoms): 136 to 416 s each on 16 vCPUs (AMD EPYC).", "rev-vdW-DF2 single point on a slab in our DFT code, with a search for lower electronic states, 6 runs (135 to 152 atoms): 31 to 1,149 s each on 16 vCPUs (AMD EPYC, Intel Xeon).", "a search for a fragment's poses with the learned potential PET-MAD (125 atoms): 778 s on 16 vCPUs (AMD EPYC).", "a search for a fragment's poses among spectators with the learned potential PET-MAD (152 atoms): 1,899 s on 16 vCPUs (AMD EPYC).", "r²SCAN+rVV10 single point on a slab in our DFT code, with a search for lower electronic states, 4 runs (135 to 152 atoms): 149 to 632 s each on 16 vCPUs (AMD EPYC, Intel Xeon).", "optB88-vdW single point on a slab in our DFT code, with a search for lower electronic states, 4 runs (135 to 152 atoms): 60 to 163 s each on 16 vCPUs (AMD EPYC, Intel Xeon).", "RPBE single point on a slab in our DFT code, with a search for lower electronic states, 4 runs (135 to 152 atoms): 40 to 219 s each on 16 vCPUs (AMD EPYC, Intel Xeon).", "rev-vdW-DF2 force constants of an adsorbate by finite differences in our DFT code, 3 runs (152 atoms): 737 to 1,265 s each on 16 vCPUs (AMD EPYC, Intel Xeon).", "rev-vdW-DF2 relaxation with a molecule's height held in our DFT code, with the learned potential PET-MAD choosing the steps, 2 runs (152 atoms): 265 to 290 s each on 16 vCPUs (AMD EPYC)."]}